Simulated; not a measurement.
{"formula": "Na2Np2O7", "space_group": "P2_1/c", "property": "Bader charges", "method": {"name": "r²SCAN+U (U = 1 eV on Np), with Bader's analysis of the density", "program": "our DFT code", "known_error": "In our tests on over 100 crystals, our DFT code's and VASP's mean charges of an element differed by 0.01 e in the median, and by about 0.3 e at most, in perchlorates, where our DFT code's match a calculation with all the electrons."}, "notes": ["Sites are numbered by element in the order of the structure's list, and are given only where an element's atoms differ by 0.05 e or more.", "A Bader charge is not an oxidation state: in a salt it's usually smaller, and in an alloy it also counts how the atoms share the space.", "Our own script averages the atoms' charges, and gives any maximum of the density on a bond between two like atoms of a non-metal or metalloid to those atoms.", "The values leave out spin–orbit coupling.", "The remaining notes are on the crystal's structure and ground state.", "The ground state's moments on neptunium are the spins alone, without the orbital moments that spin–orbit coupling brings. The real moments on neptunium, and their order, may be quite different, or they may vanish.", "With spin–orbit coupling a gap in r²SCAN+U is usually too narrow, so it needn't be nearer the real one than the gap without.", "r²SCAN+U can choose the wrong magnetic order, or give one to a crystal that really has none."], "values": {"mean_charges_e": {"Na": 0.91, "Np": 2.85, "O": -1.07}, "charges_of_unlike_sites_e": {"O1": -1.15, "O2": -1.17, "O3": -1.02, "O4": -0.99}, "mean_basin_volumes_Å3": {"Na": 9.0, "Np": 14.4, "O": 15.9}}, "structure": {"cell": {"a": 6.293, "b": 7.844, "c": 6.906, "beta": 111.86}, "sites": [["Na", "4e", 0.497, 0.1203, 0.7628], ["Np", "4e", 0.0035, 0.1227, 0.2759], ["O", "2a", 0, 0, 0], ["O", "4e", 0.0268, 0.1385, 0.615], ["O", "4e", 0.3116, 0.6364, 0.3287], ["O", "4e", 0.3159, 0.1138, 0.3806]], "relaxed_in": "r²SCAN+U (U = 1 eV on Np)", "starting_structure": "a guess, made by putting other elements into another crystal's structure, and relaxing or resizing it with learned potentials"}, "ground_state": {"method": "r²SCAN+U", "program": "our DFT code", "energy_above_hull_meV_per_atom": 5, "magnetic_order": "antiferromagnetic"}, "notes_on_the_results": {"notes": ["The remaining notes are on the crystal's structure and ground state.", "The crystal lies 5 meV per atom above another structure of this formula, one built by analogy with a form of Na₂U₂O₇, in space group C2/m."]}, "run_times": {"this_property": ["Our DFT code, r²SCAN+U single point with Bader charges (22 atoms, 120 k-points, spin-polarised): 71 s on 16 vCPUs (AMD EPYC)."]}}